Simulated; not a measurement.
{"formula": "Zr6CoGa2", "space_group": "P-62m", "property": "vacancy", "of": {"defect": "Co vacancy", "charge": 0}, "method": {"name": "r²SCAN supercell, relaxed in a fixed cell", "program": "dft", "known_error": "In 25 pure metals the vacancy's energy was 0.3 eV from the measured one on average and up to 1.1 eV off; no alloy or metallic compound was checked, and of magnetic compounds only two oxides, whose O vacancies were 0.3 and 0.9 eV too high."}, "notes": ["It is in a ferromagnetic supercell of 54 atoms that repeats every 10.3 Å.", "In the compound the chemical potential of Co is at most its element's, and wherever it is lower, the vacancy costs less by as much.", "The remaining notes are on the crystal's structure and ground state.", "r²SCAN puts the magnetic metals Cr, Fe and Co too low in energy beside many of their compounds, so one that has been made can seem unstable, most of all where that element is among its competing phases."], "caution": "The crystal's structure or ground state is in some doubt; see the notes after the results.", "structure": {"cell": {"a": 7.83, "c": 3.362}, "sites": [["Zr", "3f", 0.4049, 0, 0], ["Zr", "3g", 0.7523, 0, 0.5], ["Co", "1a", 0, 0, 0], ["Ga", "2d", "1/3", "2/3", 0.5]], "relaxed_in": "r²SCAN", "starting_structure": "a calculated one from the Materials Project"}, "values": {"formation_energy_with_its_atom_put_in_its_element_eV": 1.42, "the_same_with_no_atom_moved_eV": 1.65, "element_as": "ferromagnetic fcc Co (space group Fm-3m, lower in r²SCAN than its usual form)", "change_of_net_moment_muB": 0.0}, "ground_state": {"method": "r²SCAN", "program": "dft", "energy_above_hull_meV_per_atom": 11, "magnetic_order": "ferromagnetic", "kind_of_order_is_decided_in_this_method": false}, "notes_on_the_results": {"notes": ["Relaxing moves the nearest atoms: 6 Zr by 0.09 Å inwards on average.", "A learned potential (PET-OMat) gave DFT its first guess, and found no other low minimum by pushing the atoms around this vacancy.", "The remaining notes are on the crystal's structure and ground state.", "The magnetic order is undecided, since the lowest states are too close to rank with confidence. DFT often gives a metal weak moments that the real one lacks, so this one's may not be real."]}, "run_times": {"this_property": ["The learned potential PET-OMat, relaxations of a supercell with a vacancy (53 atoms, 1 defect position): 26 s on 16 vCPUs (Intel Xeon).", "r²SCAN relaxation in a fixed cell, 2 runs (3×3×3 k-mesh, spin-polarised, 4 steps): 4.5 min (53 atoms) and 4.8 min (54 atoms) on 16 vCPUs (Intel Xeon).", "r²SCAN single point, 3 runs (spin-polarised): from 90 s (9 atoms, 1,050 k-points) to 6.9 min (53 atoms, 175 k-points) on 16 vCPUs, summing to 10 min.", "r²SCAN single point (9 atoms, 162 k-points, spin-polarised): 41 s on 4 vCPUs (Intel Xeon 6975P-C).", "Together these used 5.3 vCPU-hours.", "Its runs, timed or not, include those on the perfect crystal, but not any shared ones behind its element's energy."]}}